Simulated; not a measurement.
{"formula": "Sr6P3N", "space_group": "R-3", "property": "orbital make-up of the electronic states", "method": {"name": "r²SCAN+rVV10, with Löwdin's projections of the states", "program": "our DFT code", "known_error": "In our tests on 61 crystals, our DFT code and VASP agreed within 0.05 eV on a centre and 1 point on a share nine times in ten, but another choice of orbitals often changes a share by 10 to 60% of itself, and typically moves a centre by 0.1 eV, or by 0.3 for an early metal's d and 0.7 for a metal's p."}, "notes": ["Our DFT code projects the states on free atoms' orbitals, made orthogonal by Löwdin's method, and our own script averages over energy, so counts and shares are approximate.", "A shell's centre is the mean energy of the middle 80% of its filled states, over all its element's atoms, and its marks are the means around their 10% and 90% points. Its count includes its share of the bonds, so a formally empty shell has one too.", "What a shell has below the lowest energy that is counted, as in the 2s bands of N, O and F, is left out, so its count can be short.", "Energies are from the valence-band top, and states are counted down to −12 eV. A shell may have gaps between its marks, so its centre is a mean and needn't be a level. Weight in a distant band can pull a mark far out, and the centre too.", "The shares of the highest filled and the lowest empty state are means over any states that are degenerate with them. Those within 0.3 eV can differ, since a flatter band nearby can outweigh that state.", "The empty d shell of Sr is projected on for the shares, and not for the counts.", "The d shell of Sr is wide enough to take in part of the neighbours' states, so its weight in the filled states can be too high.", "The remaining notes are on the crystal's structure and ground state.", "The gap in r²SCAN+rVV10 is typically 20 to 30% too narrow, by our tests."], "caution": "Some of these results are doubtful; see the notes after them.", "values": {"filled_shells": {"P 3p": {"electrons_per_atom": 4.9, "centre_eV": -0.86, "lower_mark_eV": -1.6, "upper_mark_eV": -0.3}, "N 2p": {"electrons_per_atom": 4.9, "centre_eV": -0.59, "lower_mark_eV": -1.5, "upper_mark_eV": -0.1}}, "shares_within_0.3_eV_of_the_valence_band_top_percent": {"N 2p": 44, "P 3p": 32, "Sr 4d": 20, "the rest": 4}, "shares_within_0.3_eV_of_the_conduction_band_bottom_percent": {"Sr 4d": 24, "P 3p": 6, "N 2p": 1, "the rest": 69}, "shares_of_the_highest_filled_state_percent": {"N 2p": 47, "P 3p": 34, "Sr 4d": 15, "the rest": 4}, "shares_of_the_lowest_empty_state_percent": {"Sr 4d": 20, "P 3p": 2, "the rest": 78}}, "structure": {"cell": {"a": 12.554, "c": 13.721}, "sites": [["Sr", "18f", 0.0308, 0.1982, 0.4008], ["Sr", "18f", 0.0307, 0.186, 0.8943], ["P", "18f", 0.0477, 0.2708, 0.1898], ["N", "3a", 0, 0, 0], ["N", "3b", 0, 0, 0.5]], "relaxed_in": "r²SCAN+rVV10", "starting_structure": "a calculated one from the Open Quantum Materials Database"}, "ground_state": {"method": "r²SCAN+rVV10", "program": "our DFT code", "energy_above_hull_meV_per_atom": 55, "magnetic_order": "none"}, "notes_on_the_results": {"notes": ["The rest of the states lies in shells that aren't named, such as most elements' outer s, or in no orbital, as between the atoms. At the conduction-band bottom it is so large that the named shells are a poor description. Most metals' empty p shells aren't projected on, so their neighbours' counts and shares take in part of that weight."]}, "run_times": {"this_property": ["Our DFT code, r²SCAN+rVV10 single point with density of states, 2 runs (20 atoms, 3×3×3 k-mesh, 7×7×7 k-mesh for the density of states): 37 to 42 s each on 16 vCPUs (AMD EPYC).", "Of these, the runs added for the analysis of the shells (methods run: r²SCAN+rVV10) used 11 vCPU-minutes.", "Of these, the runs added for the analysis of the band edges (methods run: r²SCAN+rVV10) used 9.9 vCPU-minutes.", "A calculation may also rest on runs that weren't added for it."]}}